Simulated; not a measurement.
{"formula": "Sc4ZrAl5", "space_group": "P4/mmm", "property": "relaxed structure and formation energy", "method": {"name": "r²SCAN", "program": "dft", "known_error": "On alloys and other crystals with few anions or none in our tests, it missed measured formation enthalpies by 0.05 eV per atom and volumes by 1.5% on average. Its competing phases and elements may have used any of our builds. Put on one zero, their energies agreed within 0.13 meV per atom in nine of ten, but about one magnetic run in fifty ended in another state."}, "notes": ["A learned potential took the relaxation's first steps, and DFT finished it. No distortion of lower symmetry was looked for, except any that an order of spins or orbitals brings, so the crystal may be unstable against one.", "The hull is built from a list of measured and predicted phases of these elements, in the same method. Most of those were relaxed by a learned potential and then loosely by DFT, which in a few left the potential's cell as it was.", "In our tests the cohesive energies of 22 transition metals missed by 0.4 eV per atom on average, and a compound carries its elements' errors in proportion.", "The states at the Fermi level are averaged over about 0.1 eV.", "A label such as Sc1 counts that element's sites, in the structure's order.", "The formation energy is relative to hcp Sc (ferromagnetic in r²SCAN, unlike the real metal; the moments lower that metal by about 40 meV per Sc atom), ω-Zr (lower in r²SCAN than its usual form) and fcc Al.", "Our list of phases has no other structure of this formula, so none was compared."], "values": {"formation_energy_eV_per_atom": -0.445, "energy_above_hull_meV_per_atom": 46, "cohesive_energy_eV_per_atom": 4.42, "band_gap_eV": 0.0, "states_at_fermi_level_per_eV_per_atom": 0.49, "unenhanced_sommerfeld_coefficient_mJ_per_K2_per_mol_of_atoms": 1.16, "density_g_per_cm3": 3.52, "volume_Å3_per_atom": 19.15, "magnetic_order": "none", "dimensions_of_bonding": 3, "is_polar": false, "nearest_neighbours_Å": {"Sc–Al": 2.91, "Zr–Al": 2.94}, "neighbours": {"Sc1": "8 Al (4 at 2.91 and 4 at 2.93 Å), 5 Sc (4 at 3.35 and 1 at 3.39 Å) and 1 Zr at 3.46 Å", "Sc2": "8 Al at 2.91 Å and 6 Sc (4 at 3.35 and 2 at 3.39 Å)", "Zr": "8 Al at 2.94 Å, 4 Zr at 3.35 Å and 2 Sc at 3.46 Å", "Al1": "8 Sc at 2.91 Å", "Al2": "4 Sc at 2.93 Å and 4 Zr at 2.94 Å", "Al3": "8 Sc at 2.91 Å"}, "shortest_distances_of_other_pairs_Å": {"Al–Al": 3.35}, "lowest_mixture_of_other_formulas": [{"formula": "ScAl", "space_group": "Pbam", "share_of_atoms": 0.8, "formation_energy_eV_per_atom": -0.479, "structure_is_from": "OQMD"}, {"formula": "Zr6Al7", "space_group": "R-3m", "share_of_atoms": 0.13, "formation_energy_eV_per_atom": -0.558, "structure_is_by_analogy": true}, {"formula": "Zr4Al3", "space_group": "P6/mmm", "share_of_atoms": 0.07, "formation_energy_eV_per_atom": -0.512, "structure_is_from": "the Materials Project"}], "energy_above_that_mixture_meV_per_atom": 46}, "structure": {"cell": {"a": 3.347, "c": 17.092}, "sites": [["Sc", "2g", 0, 0, 0.2024], ["Sc", "2g", 0, 0, 0.4009], ["Zr", "1a", 0, 0, 0], ["Al", "1d", 0.5, 0.5, 0.5], ["Al", "2h", 0.5, 0.5, 0.1018], ["Al", "2h", 0.5, 0.5, 0.3018]], "relaxed_in": "r²SCAN", "before_relaxation": {"source": "a calculated one from the Alexandria database", "space_group": "P4/mmm", "cell": {"a": 3.319, "c": 17.484}, "sites": [["Sc", "2g", 0, 0, 0.2029], ["Sc", "2g", 0, 0, 0.4009], ["Zr", "1a", 0, 0, 0], ["Al", "1d", 0.5, 0.5, 0.5], ["Al", "2h", 0.5, 0.5, 0.1023], ["Al", "2h", 0.5, 0.5, 0.3021]]}}, "notes_on_the_results": {"notes": ["No lower state came from starting with parallel or opposed spins. The first, coarse run had moments, which died in the relaxation."]}, "run_times": {"relaxation_and_ground_state": ["The learned potential PET-MAD, first guess at the structure, which DFT may not use (10 atoms): 12 s on 4 vCPUs (AMD EPYC).", "r²SCAN single point, 11 runs: from 7 s (10 atoms, 162 k-points, light settings) to 28 s (10 atoms, 162 k-points, spin-polarised, light settings) on 4 vCPUs, summing to 3.0 min.", "r²SCAN single point, 3 runs (20 atoms, spin-polarised, light settings): from 11 s (98 k-points) to 13 s (128 k-points) on 16 vCPUs (AMD EPYC), summing to 35 s.", "r²SCAN relaxation, 3 runs (10 atoms, 6 steps): from 11 s (484 k-points) to 19 s (256 k-points, spin-polarised) on 16 vCPUs (AMD EPYC), summing to 46 s.", "r²SCAN single point with band energies (10 atoms, 288 k-points, bands at 141 k-points): 7 s on 16 vCPUs (AMD EPYC).", "Together these used 36 vCPU-minutes."]}}